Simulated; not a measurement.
{"material": "Si₀.₇₅Ge₀.₂₅/Si₀.₉₃₇₅Ge₀.₀₆₂₅ on Si₀.₇₅Ge₀.₂₅(001)", "family": "junctions of silicon, germanium and tin", "design": {"substrate": "Si0.75Ge0.25", "face": "001", "first": "Si0.75Ge0.25", "second": "Si0.9375Ge0.0625"}, "junction": "Si₀.₇₅Ge₀.₂₅/Si₀.₉₃₇₅Ge₀.₀₆₂₅ on Si₀.₇₅Ge₀.₂₅(001)", "substrate": "Si0.75Ge0.25", "face": "001", "method": "VASP. Each layer is strained to the substrate's lattice and relaxed in r²SCAN+rVV10. Its band edges are HSE06's, plus the shift that spin–orbit coupling gives the valence edge in r²SCAN. A superlattice of the two, relaxed in r²SCAN, lines them up. An alloy's conduction edge is the centre of its lowest unfolded valley. Its valence edge comes from the centre of its cell's three top levels, split again by the standard three-band formula, with its parents' calculated splitting under this strain and the cell's own strength of spin–orbit coupling.", "check_against_measurements": {"summary": "Against 19 measured junctions on (001), the barrier for holes missed by 0.10 eV on average, which passed narrowly. Most were measured by only one laboratory each, 17 have pure silicon as one side, and only three differ in tin, by up to 10%. The four barriers for electrons all join silicon to alloys with at most 35% germanium, so those in germanium-rich or tin alloys are unchecked, as are junctions of germanium with its tin alloys, the (110) face and the gaps.", "properties": {"barrier for holes": {"bar": "met", "least_change_taken_as_resolved": "0.2 eV"}, "barrier for electrons": {"bar": "missed, with only four measured junctions against the six needed, though those were 0.05 eV off on average", "least_change_taken_as_resolved": "0.2 eV"}}}, "limits": "The atoms are at rest and the interfaces abrupt. Each layer is taken as coherent and uniform, whether or not it could be grown so. This method's gaps are mostly too small, by up to about 0.3 eV in cubic III–V compounds, 0.5 in cubic II–VI ones and 0.9 in ZnO, so it can close a narrow gap that is really open. Against the centre of the top levels in cells of 256 atoms, in r²SCAN without spin–orbit coupling, an alloy's valence edge was mostly within 0.04 eV, but up to 0.12 too low in alloys of very unlike anions, whose highest, partly localised level lay up to 0.18 above it. The small cell also mixes the valleys, so the conduction edge can lie 0.3 eV above the cell's lowest level, and is then uncertain by about 0.1.", "definition": "A barrier is the step in energy that a carrier meets in passing from the first layer into the second, as the mean of the superlattice's two interfaces. For electrons it is the second layer's conduction edge less the first's, and for holes the first layer's valence edge less the second's.", "barriers_eV": {"HSE06": {"electrons": -0.156, "holes": 0.081}, "HSE06 with spin–orbit coupling": {"electrons": -0.156, "holes": 0.113}}, "alignment_as_calculated": "of type II, with electrons in the second layer and holes in the first, whose edges lie 0.86 eV apart, though its smaller barrier is near enough to zero for the method's error to change the type", "first_layer": {"material": "Si0.75Ge0.25", "cell": "one special quasirandom structure of 32 atoms", "unstrained_a_by_Vegards_law_A": 5.486, "mean_strain_in_plane_percent": 0.0, "strain_along_growth_axis_percent": -0.18, "mean_tensile_stress_in_plane_GPa": 0.2, "mean_bond_lengths_A": {"Ge–Ge": 2.429, "Si–Ge": 2.39, "Si–Si": 2.358}, "band_gap_eV": {"HSE06": 1.059, "HSE06 with spin–orbit coupling": 1.02}, "HSE06_valleys_above_conduction_edge_eV": {"Δ": [0.03, 0.04, 0.0], "X": [0.12, 0.16, 0.09], "L": [0.78, 0.79, 0.78, 0.79], "Γ": [2.09]}, "splitting_of_top_two_valence_bands_from_its_parents_under_this_strain_eV": 0.0, "small_cells_own_highest_level_above_the_valence_edge_eV": 0.005, "structure_before_relaxing": {"cell_A": [[7.758, 0.0, 0.0], [0.0, 7.758, 0.0], [0.0, 0.0, 10.972]], "symbols": ["Si", "Si", "Si", "Ge", "Ge", "Si", "Si", "Si", "Si", "Si", "Si", "Si", "Ge", "Si", "Ge", "Si", "Si", "Si", "Si", "Si", "Ge", "Si", "Si", "Si", "Si", "Ge", "Ge", "Si", "Si", "Ge", "Si", "Si"], "positions_A": [[0.0, 0.0, 0.686], [1.94, 0.0, 2.057], [1.94, 1.94, 3.429], [0.0, 1.94, 4.8], [0.0, 0.0, 6.172], [1.94, 0.0, 7.543], [1.94, 1.94, 8.915], [0.0, 1.94, 10.286], [0.0, 3.879, 0.686], [1.94, 3.879, 2.057], [1.94, 5.819, 3.429], [0.0, 5.819, 4.8], [0.0, 3.879, 6.172], [1.94, 3.879, 7.543], [1.94, 5.819, 8.915], [0.0, 5.819, 10.286], [3.879, 0.0, 0.686], [5.819, 0.0, 2.057], [5.819, 1.94, 3.429], [3.879, 1.94, 4.8], [3.879, 0.0, 6.172], [5.819, 0.0, 7.543], [5.819, 1.94, 8.915], [3.879, 1.94, 10.286], [3.879, 3.879, 0.686], [5.819, 3.879, 2.057], [5.819, 5.819, 3.429], [3.879, 5.819, 4.8], [3.879, 3.879, 6.172], [5.819, 3.879, 7.543], [5.819, 5.819, 8.915], [3.879, 5.819, 10.286]]}, "structure_after_relaxing": {"cell_A": [[7.758, 0.0, 0.0], [0.0, 7.758, 0.0], [0.0, 0.0, 10.953]], "symbols": ["Si", "Si", "Si", "Ge", "Ge", "Si", "Si", "Si", "Si", "Si", "Si", "Si", "Ge", "Si", "Ge", "Si", "Si", "Si", "Si", "Si", "Ge", "Si", "Si", "Si", "Si", "Ge", "Ge", "Si", "Si", "Ge", "Si", "Si"], "positions_A": [[0.004, 0.008, 0.691], [1.947, -0.003, 2.044], [1.967, 1.939, 3.381], [0.002, 1.931, 4.744], [0.004, -0.018, 6.189], [1.944, 0.024, 7.559], [1.944, 1.939, 8.907], [0.011, 1.937, 10.267], [0.024, 3.873, 0.664], [1.943, 3.882, 2.037], [1.944, 5.82, 3.403], [0.031, 5.826, 4.774], [0.025, 3.896, 6.16], [1.967, 3.855, 7.538], [1.947, 5.819, 8.914], [-0.016, 5.822, 10.293], [3.875, 0.003, 0.685], [5.811, 0.023, 2.03], [5.79, 1.919, 3.407], [3.874, 1.955, 4.767], [3.875, 0.006, 6.167], [5.814, -0.003, 7.576], [5.816, 1.92, 8.933], [3.87, 1.933, 10.272], [3.856, 3.877, 0.659], [5.816, 3.854, 2.023], [5.815, 5.84, 3.431], [3.848, 5.802, 4.793], [3.855, 3.872, 6.14], [5.789, 3.883, 7.554], [5.812, 5.839, 8.94], [3.896, 5.826, 10.298]]}}, "second_layer": {"material": "Si0.9375Ge0.0625", "cell": "one special quasirandom structure of 32 atoms", "unstrained_a_by_Vegards_law_A": 5.445, "mean_strain_in_plane_percent": 0.75, "strain_along_growth_axis_percent": -0.63, "mean_tensile_stress_in_plane_GPa": 1.4, "mean_bond_lengths_A": {"Si–Ge": 2.394, "Si–Si": 2.361}, "band_gap_eV": {"HSE06": 0.985, "HSE06 with spin–orbit coupling": 0.978}, "HSE06_valleys_above_conduction_edge_eV": {"Δ": [0.13, 0.13, 0.0], "X": [0.26, 0.26, 0.12], "L": [1.04, 1.04, 1.04, 1.04], "Γ": [2.2]}, "splitting_of_top_two_valence_bands_from_its_parents_under_this_strain_eV": 0.081, "small_cells_own_highest_level_above_the_valence_edge_eV": 0.003, "structure_before_relaxing": {"cell_A": [[7.758, 0.0, 0.0], [0.0, 7.758, 0.0], [0.0, 0.0, 10.813]], "symbols": ["Si", "Si", "Si", "Si", "Si", "Si", "Si", "Si", "Si", "Si", "Si", "Si", "Si", "Si", "Si", "Si", "Si", "Si", "Si", "Si", "Si", "Ge", "Si", "Si", "Si", "Si", "Si", "Si", "Si", "Si", "Si", "Ge"], "positions_A": [[0.0, 0.0, 0.676], [1.94, 0.0, 2.028], [1.94, 1.94, 3.379], [0.0, 1.94, 4.731], [0.0, 0.0, 6.083], [1.94, 0.0, 7.434], [1.94, 1.94, 8.786], [0.0, 1.94, 10.138], [0.0, 3.879, 0.676], [1.94, 3.879, 2.028], [1.94, 5.819, 3.379], [0.0, 5.819, 4.731], [0.0, 3.879, 6.083], [1.94, 3.879, 7.434], [1.94, 5.819, 8.786], [0.0, 5.819, 10.138], [3.879, 0.0, 0.676], [5.819, 0.0, 2.028], [5.819, 1.94, 3.379], [3.879, 1.94, 4.731], [3.879, 0.0, 6.083], [5.819, 0.0, 7.434], [5.819, 1.94, 8.786], [3.879, 1.94, 10.138], [3.879, 3.879, 0.676], [5.819, 3.879, 2.028], [5.819, 5.819, 3.379], [3.879, 5.819, 4.731], [3.879, 3.879, 6.083], [5.819, 3.879, 7.434], [5.819, 5.819, 8.786], [3.879, 5.819, 10.138]]}, "structure_after_relaxing": {"cell_A": [[7.758, 0.0, 0.0], [0.0, 7.758, 0.0], [0.0, 0.0, 10.821]], "symbols": ["Si", "Si", "Si", "Si", "Si", "Si", "Si", "Si", "Si", "Si", "Si", "Si", "Si", "Si", "Si", "Si", "Si", "Si", "Si", "Si", "Si", "Ge", "Si", "Si", "Si", "Si", "Si", "Si", "Si", "Si", "Si", "Ge"], "positions_A": [[-0.0, 0.001, 0.675], [1.936, 0.004, 2.033], [1.936, 1.943, 3.382], [0.004, 1.943, 4.73], [0.024, 0.003, 6.062], [1.936, 0.003, 7.434], [1.939, 1.94, 8.792], [0.003, 1.943, 10.15], [0.003, 3.878, 0.681], [1.936, 3.875, 2.034], [1.94, 5.815, 3.376], [0.004, 5.815, 4.729], [0.001, 3.876, 6.082], [1.936, 3.876, 7.435], [1.916, 5.818, 8.772], [0.004, 5.815, 10.149], [3.879, 0.024, 0.695], [5.822, 0.004, 2.034], [5.822, 1.939, 3.387], [3.875, 1.943, 4.73], [3.855, -0.0, 6.068], [5.822, 0.003, 7.435], [5.819, 1.963, 8.813], [3.876, 1.943, 10.15], [3.876, 3.855, 0.701], [5.822, 3.875, 2.035], [5.818, 5.819, 3.382], [3.875, 5.815, 4.73], [3.879, 3.879, 6.088], [5.823, 3.876, 7.436], [5.843, 5.795, 8.792], [3.876, 5.815, 10.15]]}}, "superlattice_before_relaxing": {"cell_A": [[7.758, 0.0, 0.0], [0.0, 7.758, 0.0], [0.0, 0.0, 32.661]], "symbols": ["Si", "Si", "Si", "Ge", "Ge", "Si", "Si", "Si", "Si", "Si", "Si", "Si", "Ge", "Si", "Ge", "Si", "Si", "Si", "Si", "Si", "Ge", "Si", "Si", "Si", "Si", "Ge", "Ge", "Si", "Si", "Ge", "Si", "Si", "Si", "Si", "Si", "Ge", "Si", "Si", "Si", "Si", "Si", "Si", "Si", "Si", "Si", "Ge", "Ge", "Si", "Si", "Si", "Si", "Si", "Si", "Si", "Si", "Si", "Si", "Si", "Si", "Si", "Si", "Si", "Si", "Si", "Si", "Si", "Si", "Si", "Si", "Ge", "Si", "Si", "Si", "Si", "Si", "Si", "Si", "Si", "Si", "Ge", "Si", "Si", "Si", "Si", "Si", "Si", "Si", "Si", "Si", "Si", "Si", "Si", "Si", "Si", "Si", "Si"], "positions_A": [[0.004, 0.008, 0.691], [1.947, 7.756, 2.044], [1.967, 1.939, 3.381], [0.002, 1.931, 4.744], [0.004, 7.74, 6.189], [1.944, 0.024, 7.559], [1.944, 1.939, 8.907], [0.011, 1.937, 10.267], [0.024, 3.873, 0.664], [1.943, 3.882, 2.037], [1.944, 5.82, 3.403], [0.031, 5.826, 4.774], [0.025, 3.896, 6.16], [1.967, 3.855, 7.538], [1.947, 5.819, 8.914], [7.742, 5.822, 10.293], [3.875, 0.003, 0.685], [5.811, 0.023, 2.03], [5.79, 1.919, 3.407], [3.874, 1.955, 4.767], [3.875, 0.006, 6.167], [5.814, 7.755, 7.576], [5.816, 1.92, 8.933], [3.87, 1.933, 10.272], [3.856, 3.877, 0.659], [5.816, 3.854, 2.023], [5.815, 5.84, 3.431], [3.848, 5.802, 4.793], [3.855, 3.872, 6.14], [5.789, 3.883, 7.554], [5.812, 5.839, 8.94], [3.896, 5.826, 10.298], [0.004, 0.008, 11.643], [1.947, 7.756, 12.996], [1.967, 1.939, 14.334], [0.002, 1.931, 15.697], [0.024, 3.873, 11.617], [1.943, 3.882, 12.99], [1.944, 5.82, 14.356], [0.031, 5.826, 15.727], [3.875, 0.003, 11.638], [5.811, 0.023, 12.983], [5.79, 1.919, 14.359], [3.874, 1.955, 15.719], [3.856, 3.877, 11.612], [5.816, 3.854, 12.975], [5.815, 5.84, 14.383], [3.848, 5.802, 15.746], [7.758, 0.001, 17.104], [1.936, 0.004, 18.462], [1.936, 1.943, 19.81], [0.004, 1.943, 21.158], [0.024, 0.003, 22.491], [1.936, 0.003, 23.863], [1.939, 1.94, 25.221], [0.003, 1.943, 26.578], [0.003, 3.878, 17.11], [1.936, 3.875, 18.463], [1.94, 5.815, 19.805], [0.004, 5.815, 21.158], [0.001, 3.876, 22.511], [1.936, 3.876, 23.864], [1.916, 5.818, 25.201], [0.004, 5.815, 26.578], [3.879, 0.024, 17.124], [5.822, 0.004, 18.463], [5.822, 1.939, 19.816], [3.875, 1.943, 21.159], [3.855, 7.758, 22.497], [5.822, 0.003, 23.864], [5.819, 1.963, 25.241], [3.876, 1.943, 26.579], [3.876, 3.855, 17.13], [5.822, 3.875, 18.463], [5.818, 5.819, 19.81], [3.875, 5.815, 21.158], [3.879, 3.879, 22.517], [5.823, 3.876, 23.864], [5.843, 5.795, 25.221], [3.876, 5.815, 26.579], [7.758, 0.001, 27.925], [1.936, 0.004, 29.283], [1.936, 1.943, 30.632], [0.004, 1.943, 31.98], [0.003, 3.878, 27.931], [1.936, 3.875, 29.284], [1.94, 5.815, 30.626], [0.004, 5.815, 31.979], [3.879, 0.024, 27.946], [5.822, 0.004, 29.284], [5.822, 1.939, 30.637], [3.875, 1.943, 31.98], [3.876, 3.855, 27.951], [5.822, 3.875, 29.285], [5.818, 5.819, 30.632], [3.875, 5.815, 31.98]]}, "superlattice_after_relaxing": {"cell_A": [[7.758, 0.0, 0.0], [0.0, 7.758, 0.0], [0.0, 0.0, 32.661]], "symbols": ["Si", "Si", "Si", "Ge", "Ge", "Si", "Si", "Si", "Si", "Si", "Si", "Si", "Ge", "Si", "Ge", "Si", "Si", "Si", "Si", "Si", "Ge", "Si", "Si", "Si", "Si", "Ge", "Ge", "Si", "Si", "Ge", "Si", "Si", "Si", "Si", "Si", "Ge", "Si", "Si", "Si", "Si", "Si", "Si", "Si", "Si", "Si", "Ge", "Ge", "Si", "Si", "Si", "Si", "Si", "Si", "Si", "Si", "Si", "Si", "Si", "Si", "Si", "Si", "Si", "Si", "Si", "Si", "Si", "Si", "Si", "Si", "Ge", "Si", "Si", "Si", "Si", "Si", "Si", "Si", "Si", "Si", "Ge", "Si", "Si", "Si", "Si", "Si", "Si", "Si", "Si", "Si", "Si", "Si", "Si", "Si", "Si", "Si", "Si"], "positions_A": [[0.003, 0.002, 0.693], [1.95, 7.754, 2.037], [1.969, 1.938, 3.375], [0.001, 1.932, 4.737], [0.003, 7.741, 6.191], [1.945, 0.025, 7.564], [1.944, 1.94, 8.914], [0.011, 1.937, 10.274], [0.029, 3.879, 0.662], [1.945, 3.884, 2.036], [1.945, 5.821, 3.401], [0.032, 5.827, 4.772], [0.025, 3.897, 6.161], [1.968, 3.854, 7.542], [1.948, 5.819, 8.921], [7.743, 5.822, 10.303], [3.875, -0.002, 0.67], [5.807, 0.017, 2.022], [5.787, 1.919, 3.394], [3.875, 1.956, 4.763], [3.876, 0.007, 6.169], [5.814, 7.756, 7.582], [5.815, 1.919, 8.942], [3.869, 1.933, 10.282], [3.849, 3.883, 0.648], [5.813, 3.861, 2.011], [5.812, 5.84, 3.431], [3.846, 5.802, 4.795], [3.855, 3.871, 6.141], [5.788, 3.883, 7.561], [5.812, 5.84, 8.949], [3.896, 5.827, 10.31], [0.005, 0.009, 11.65], [1.943, 7.755, 13.011], [1.964, 1.94, 14.35], [0.006, 1.934, 15.733], [0.024, 3.872, 11.627], [1.943, 3.883, 13.003], [1.94, 5.818, 14.373], [0.029, 5.823, 15.755], [3.874, 0.005, 11.651], [5.815, 0.025, 12.991], [5.794, 1.915, 14.377], [3.873, 1.935, 15.734], [3.856, 3.876, 11.624], [5.816, 3.853, 12.989], [5.819, 5.845, 14.394], [3.851, 5.822, 15.753], [7.769, -0.02, 17.118], [1.945, 0.001, 18.462], [1.941, 1.946, 19.799], [0.002, 1.944, 21.142], [0.024, 0.005, 22.479], [1.935, 0.004, 23.856], [1.939, 1.94, 25.218], [0.003, 1.944, 26.577], [0.004, 3.898, 17.107], [1.944, 3.877, 18.444], [1.944, 5.811, 19.798], [0.003, 5.813, 21.147], [-0.0, 3.874, 22.502], [1.935, 3.875, 23.857], [1.915, 5.818, 25.196], [0.003, 5.814, 26.576], [3.869, 0.003, 17.098], [5.814, -0.005, 18.444], [5.818, 1.939, 19.794], [3.878, 1.944, 21.15], [3.856, 7.759, 22.49], [5.823, 0.003, 23.858], [5.819, 1.964, 25.238], [3.876, 1.945, 26.579], [3.876, 3.876, 17.086], [5.815, 3.883, 18.442], [5.815, 5.818, 19.802], [3.876, 5.814, 21.155], [3.88, 3.878, 22.512], [5.823, 3.875, 23.859], [5.843, 5.794, 25.217], [3.876, 5.814, 26.577], [7.756, 0.001, 27.921], [1.934, 0.003, 29.274], [1.932, 1.932, 30.631], [0.008, 1.934, 31.992], [0.004, 3.878, 27.933], [1.934, 3.876, 29.294], [1.936, 5.827, 30.628], [0.003, 5.826, 31.988], [3.881, 0.024, 27.945], [5.824, 0.005, 29.286], [5.825, 1.939, 30.645], [3.87, 1.936, 31.977], [3.875, 3.855, 27.956], [5.824, 3.875, 29.289], [5.822, 5.82, 30.634], [3.875, 5.824, 31.972]]}, "run_times": ["r²SCAN+rVV10 relaxation of a strained layer in VASP, 2 runs (32 atoms): 861 to 1,095 s each on 16 vCPUs (AMD EPYC, Intel Xeon).", "r²SCAN and HSE06 levels of a strained layer in VASP, 2 runs (32 atoms): 557 to 1,542 s each on 16 vCPUs (AMD EPYC).", "r²SCAN levels of a strained layer, without and with spin–orbit coupling, in VASP, 2 runs (32 atoms): 342 to 427 s each on 16 vCPUs (AMD EPYC, Intel Xeon).", "r²SCAN relaxation of the superlattice in VASP (96 atoms): 578 s on 60 vCPUs (AMD EPYC)."]}